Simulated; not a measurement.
{"formula": "C7H10AgClN2O4", "space_group": "P-1", "property": "band gap", "method": {"name": "HSE06, without phonons or spin–orbit coupling, but for the values that name the coupling", "program": "dft", "known_error": "In our tests on crystals of molecules or rare-gas atoms, HSE06's gap was 2 to 4.6 eV narrower than our G₀W₀'s and 3.8 narrower than one measured band gap, though 0.3 above one edge of absorption."}, "notes": ["Coordinates of k are in the reciprocal axes of the conventional cell."], "values": {"band_gap_eV": 4.05, "gap_type": "indirect", "valence_top_at": "Γ", "conduction_bottom_at": "zone-boundary point k = (0, 0.5, −0.5)", "least_direct_gap_eV": 4.13, "least_direct_gap_at": "zone-boundary point k = (0, 0.5, −0.5)", "band_gap_with_spin_orbit_eV": 4.03}, "structure": {"cell": {"a": 7.916, "b": 7.931, "c": 8.328, "alpha": 97.84, "beta": 96.15, "gamma": 111.38}, "sites": [["Ag", "2i", 0.113, 0.4159, 0.0871], ["C", "2i", 0.0689, 0.8817, 0.6858], ["C", "2i", 0.0762, 0.9289, 0.1888], ["C", "2i", 0.0884, 0.0829, 0.3], ["C", "2i", 0.2358, 0.0031, 0.7794], ["C", "2i", 0.2395, 0.1563, 0.8835], ["C", "2i", 0.2436, 0.8878, 0.1691], ["C", "2i", 0.2957, 0.8011, 0.3087], ["O", "2i", 0.2201, 0.4227, 0.6063], ["O", "2i", 0.3288, 0.6242, 0.8663], ["O", "2i", 0.4364, 0.7266, 0.6281], ["O", "2i", 0.472, 0.4925, 0.2605], ["N", "2i", 0.0865, 0.1887, 0.9007], ["N", "2i", 0.1545, 0.6165, 0.3046], ["H", "2i", 0.0615, 0.7604, 0.6029], ["H", "2i", 0.0315, 0.6239, 0.3221], ["H", "2i", 0.1958, 0.5642, 0.3998], ["H", "2i", 0.2208, 0.1746, 0.3714], ["H", "2i", 0.2203, 0.7962, 0.0511], ["H", "2i", 0.3155, 0.8919, 0.4268], ["H", "2i", 0.3598, 0.9769, 0.7728], ["H", "2i", 0.3587, 1.0165, 0.1702], ["H", "2i", 0.367, 0.2565, 0.9571], ["H", "2i", 0.4247, 0.7839, 0.2986], ["Cl", "2i", 0.3796, 0.5705, 0.7106]], "relaxed_in": "r²SCAN+rVV10", "starting_structure": "a measured one from the Crystallography Open Database"}, "ground_state": {"method": "r²SCAN+rVV10", "program": "dft", "energy_above_hull_meV_per_atom": 535, "band_gap_eV": 2.93, "magnetic_order": "none"}, "notes_on_the_results": {"notes": ["The gap with spin–orbit coupling is HSE06's, less the 0.02 eV that the coupling takes from the gap in r²SCAN on this structure."]}, "run_times": {"this_property": ["HSE06 single point with band energies (50 atoms, 3×3×3 k-mesh, bands at 7 k-points): 29 s on 32 vCPUs (Intel Xeon).", "r²SCAN single point, 2 runs (50 atoms): 6 s (3×3×3 k-mesh) and 14 s (96 k-points) on 16 vCPUs (AMD EPYC).", "r²SCAN single point with band energies, 2 runs (50 atoms, 3×3×3 k-mesh): 9 s (bands at 23 k-points) and 17 s (bands at 105 k-points) on 16 vCPUs (AMD EPYC).", "r²SCAN+SOC single point with band energies (50 atoms, 3×3×3 k-mesh, with a search for the band edges over many further k-points): 32 s on 16 vCPUs (Intel Xeon).", "Together these used 36 vCPU-minutes.", "Of these, the runs added for a study of the band edges with spin–orbit coupling (methods run: r²SCAN, r²SCAN+SOC) used 21 vCPU-minutes.", "A calculation may also rest on runs that weren't added for it."]}}